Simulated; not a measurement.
{"formula": "C13H14O5", "space_group": "P2_1", "property": "relaxed structure and formation energy", "method": {"name": "r²SCAN+rVV10", "program": "dft", "known_error": "On molecular and organic crystals with hydrogen in our tests, none with a Hubbard U, it put 14 formation energies 0.1 eV per atom below their measured enthalpies, and made volumes 5% too small, on average. Its competing phases and elements may have used any of our builds. Put on one zero, their energies agreed within 0.13 meV per atom in nine of ten, but about one magnetic run in fifty ended in another state."}, "notes": ["A learned potential took the relaxation's first steps, and DFT finished it. No distortion of lower symmetry was looked for, except any that an order of spins or orbitals brings, so the crystal may be unstable against one.", "The hull is built from a list of measured and predicted phases of these elements, in the same method. Most of those were relaxed by a learned potential and then loosely by DFT, which in a few left the potential's cell as it was.", "The formation energy leaves out zero-point energy, which matters with so much hydrogen.", "The cohesive energy is relative to free atoms, and not to free molecules.", "An organic compound can lie far above the hull and still keep, since its bonds change only over high barriers.", "The groups are judged by their atoms' distances, and leave out bonds to metals.", "A label such as C1 counts that element's sites, in the structure's order.", "The formation energy is relative to graphite, H₂ molecules and O₂ molecules.", "Our list of phases has no other structure of this formula, so none was compared.", "In a crystal of molecules, the gap in r²SCAN+rVV10 was typically 35 to 45% narrower than by G₀W₀ in our tests."], "values": {"formation_energy_eV_per_atom": -0.292, "energy_above_hull_meV_per_atom": 249, "cohesive_energy_eV_per_atom": 4.89, "band_gap_eV": 4.1, "gap_is_direct": false, "least_direct_gap_eV": 4.18, "density_g_per_cm3": 1.54, "volume_Å3_per_atom": 8.46, "magnetic_order": "none", "covalent_groups_of_non_metals_per_formula_unit": {"C13H14O5": 1}, "dimensions_of_bonding": 0, "is_polar": true, "nearest_neighbours_Å": {"H–O": 0.98, "C–H": 1.08, "C–C": 1.39, "C–O": 1.4}, "neighbours": {"C1, C2, C6, C9 and C10": "1 H at 1.08 to 1.09 Å and 2 C at 1.39 Å (C–C–C 120°)", "C3 and C13": "1 H at 1.09 to 1.10 Å, 2 O at 1.40 to 1.44 Å and 1 C at 1.49 to 1.53 Å", "C4": "3 C (2 at 1.39 and 1 at 1.49 Å)", "C5, C7, C8 and C12": "1 H at 1.09 to 1.10 Å, 1 O at 1.42 to 1.44 Å and 2 C at 1.53 Å", "C11": "2 H at 1.09 Å (110° apart), 1 O at 1.44 Å and 1 C at 1.53 Å (O–C–C 103°)", "H1, H2, H3, H4, H6, H7, H8, H9, H10, H11, H12, H13 and H14": "1 C at 1.08 to 1.10 Å", "H5": "1 O at 0.98 Å, facing 1 O at 1.78 Å (O–H···O 167°)", "O1, O3, O4 and O5": "2 C at 1.40 to 1.44 Å (102 to 107° apart)", "O2": "1 H at 0.98 Å and 1 C at 1.42 Å"}, "lowest_mixture_of_other_formulas": [{"formula": "H2O", "space_group": "R-3", "share_of_atoms": 0.469, "formation_energy_eV_per_atom": -1.067, "structure_is_from": "the Materials Project"}, {"formula": "C", "share_of_atoms": 0.375}, {"formula": "CH4", "space_group": "I-43m", "share_of_atoms": 0.156, "formation_energy_eV_per_atom": -0.258, "structure_is_from": "the Materials Project"}], "energy_above_that_mixture_meV_per_atom": 249}, "structure": {"cell": {"a": 6.155, "b": 7.005, "c": 12.614, "beta": 95.65}, "sites": [["C", "2a", 0.0079, -0.0226, 0.4447], ["C", "2a", 0.0384, 0.5929, 0.6445], ["C", "2a", 0.0784, 0.3265, 0.2218], ["C", "2a", 0.1258, 0.2023, 0.3175], ["C", "2a", 0.1373, 0.6064, 0.1458], ["C", "2a", 0.2188, 0.9716, 0.4952], ["C", "2a", 0.2381, 0.8051, 0.1605], ["C", "2a", 0.2741, 0.4586, 0.092], ["C", "2a", 0.3379, 0.1944, 0.3676], ["C", "2a", 0.3844, 0.0789, 0.4564], ["C", "2a", 0.408, 0.1862, 0.74], ["C", "2a", 0.4871, 0.7988, 0.1648], ["C", "2a", 0.4818, 0, 0.8894], ["H", "2a", 0.0243, 0.1215, 0.8985], ["H", "2a", 0.0895, 0.8067, 0.8148], ["H", "2a", 0.119, 0.3916, 0.5251], ["H", "2a", 0.2025, 0.599, 0.6849], ["H", "2a", 0.1851, 0.0498, 0.0881], ["H", "2a", 0.193, 0.8623, 0.2363], ["H", "2a", 0.2248, 0.448, 0.0068], ["H", "2a", 0.2531, 0.8843, 0.5657], ["H", "2a", 0.2401, 0.231, 0.7163], ["H", "2a", 0.3863, 0.9023, 0.9336], ["H", "2a", 0.4477, 0.443, 0.8416], ["H", "2a", 0.4623, 0.2799, 0.335], ["H", "2a", 0.451, 0.5731, 0.504], ["H", "2a", 0.4961, 0.6922, 0.3283], ["O", "2a", 0.1151, 0.5197, 0.247], ["O", "2a", 0.1474, 0.9161, 0.0733], ["O", "2a", 0.2261, 0.283, 0.143], ["O", "2a", 0.4038, 0.9943, 0.7796], ["O", "2a", 0.448, 0.1889, 0.9233]], "relaxed_in": "r²SCAN+rVV10", "before_relaxation": {"source": "a measured one from the Crystallography Open Database", "space_group": "P2_1", "cell": {"a": 6.338, "b": 7.067, "c": 13.027, "beta": 96.43}, "sites": [["C", "2a", 0.0081, 0, 0.4367], ["C", "2a", 0.0342, 0.6135, 0.6502], ["C", "2a", 0.0824, 0.34, 0.2202], ["C", "2a", 0.1266, 0.2185, 0.3141], ["C", "2a", 0.1431, 0.6159, 0.1449], ["C", "2a", 0.2106, 0.9919, 0.4876], ["C", "2a", 0.245, 0.8115, 0.1593], ["C", "2a", 0.2723, 0.4666, 0.0944], ["C", "2a", 0.3313, 0.2082, 0.3658], ["C", "2a", 0.3724, 0.0952, 0.4521], ["C", "2a", 0.412, 0.1881, 0.744], ["C", "2a", 0.4866, 0.8008, 0.1643], ["C", "2a", 0.4896, 0.004, 0.888], ["H", "2a", 0.0014, 0.1313, 0.9006], ["H", "2a", 0.0746, 0.8188, 0.8101], ["H", "2a", 0.1125, 0.4211, 0.5363], ["H", "2a", 0.1868, 0.6186, 0.6887], ["H", "2a", 0.198, 0.0495, 0.091], ["H", "2a", 0.2045, 0.8705, 0.2275], ["H", "2a", 0.2254, 0.4663, 0.0152], ["H", "2a", 0.2417, 0.9072, 0.5526], ["H", "2a", 0.2587, 0.2355, 0.7216], ["H", "2a", 0.4096, 0.9083, 0.9303], ["H", "2a", 0.4522, 0.4367, 0.8393], ["H", "2a", 0.4527, 0.2862, 0.3391], ["H", "2a", 0.4747, 0.5883, 0.5094], ["H", "2a", 0.4982, 0.6986, 0.3179], ["O", "2a", 0.1195, 0.5325, 0.2435], ["O", "2a", 0.1589, 0.922, 0.0732], ["O", "2a", 0.2237, 0.2938, 0.1447], ["O", "2a", 0.4108, 0.9975, 0.7816], ["O", "2a", 0.4544, 0.191, 0.9211]]}}, "measured": ["Measured at 293 K: a = 6.338 Å, b = 7.067 Å, c = 13.027 Å and β = 96.43° (Foces-Foces, Acta Crystallographica C, 2001; COD 2011802). The relaxed volume is 6.7% smaller. In the measured cell, the relaxed fractional coordinates put every atom but H within 0.14 Å of its measured place, and every H within 0.21 Å. A measured place of H is often rough, above all where it was found with X-rays, which hardly see H and put it too near the atom that it is bonded to."], "notes_on_the_results": {"notes": ["Its volume ends 7% smaller than in the measured structure from which it began. The calculation leaves out thermal and zero-point expansion.", "The strongest bonds, judged by their lengths, form separate C₁₃H₁₄O₅ groups, and the shortest contact between those is H–O at 1.78 Å. Between atoms other than H it is O–O at 2.74 Å.", "No moments survive from a start with parallel spins.", "The band gap is indirect, from the zone-boundary point k = (0.5, 0, −0.5) to the zone-boundary point k = (0, 0, 0.5). The least direct gap lies at a point near k = (0.33, 0, −0.17). Here k is in the reciprocal axes of the conventional cell."]}, "run_times": {"relaxation_and_ground_state": ["The learned potential PET-MAD, first guess at the structure, which DFT may not use (64 atoms): 38 s on 4 vCPUs (AMD EPYC).", "r²SCAN+rVV10 single point (64 atoms, 18 k-points, spin-polarised): 17 s on 16 vCPUs (Intel Xeon).", "r²SCAN+rVV10 relaxation, 2 runs (64 atoms): 32 s (72 k-points, 2 steps) and 64 s (18 k-points, 13 steps) on 16 vCPUs.", "r²SCAN+rVV10 single point with band energies, 2 runs (64 atoms, 24 k-points): 28 s (bands at 30 k-points) and 36 s (bands at 56 k-points) on 16 vCPUs (Intel Xeon).", "Together these used 50 vCPU-minutes."]}}